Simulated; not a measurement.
{"formula": "Cs2TeS3", "space_group": "P2_1/c", "property": "spin–orbit splittings at the band edges", "method": {"name": "r²SCAN with spin–orbit coupling", "program": "dft", "known_error": "In our tests on 11 semiconductors with no atom heavier than tellurium, r²SCAN's split-off energies were typically 5% under the measured ones (in Carrier and Wei, arXiv:cond-mat/0403409), while its gaps are usually too narrow, and its spin splittings have had only one test against measurement (Sakano et al., arXiv:1205.3005)."}, "notes": ["The bands, and so the gap, were made self-consistent with spin–orbit coupling, with no atom moved.", "The crystal has an inversion, which with time reversal keeps every level twofold, so no band's spins are split.", "Coordinates of k are in the reciprocal axes of the conventional cell.", "The remaining notes are on the crystal's structure and ground state.", "The gap in r²SCAN+rVV10 is typically 20 to 30% too narrow, by our tests."], "values": {"r²SCAN_gap_without_the_coupling_eV": 2.75, "r²SCAN_gap_with_the_coupling_eV": 2.71, "valence_top_at": "Γ", "conduction_bottom_at": "near k = (0.5, 0.17, 0)", "valence_spin_splitting_meV": 0, "valence_spin_splitting_coefficient_α_eV_Å": 0, "conduction_spin_splitting_meV": 0, "conduction_spin_splitting_coefficient_α_eV_Å": 0}, "structure": {"cell": {"a": 9.943, "b": 12.606, "c": 16.916, "beta": 124.8}, "sites": [["Cs", "4e", 0.1132, 0.1463, 0.0907], ["Cs", "4e", 0.1783, 0.1338, 0.8546], ["Cs", "4e", 0.1952, 0.587, 0.128], ["Cs", "4e", 0.3786, 0.7255, 0.417], ["Te", "4e", 0.2128, 0.03, 0.3873], ["Te", "4e", 0.4594, 0.6137, 0.7041], ["S", "4e", -0.0014, 0.6173, 0.2507], ["S", "4e", 0.073, 0.6172, 0.8933], ["S", "4e", 0.2012, 0.6379, 0.6758], ["S", "4e", 0.2552, 0.1391, 0.5128], ["S", "4e", 0.408, 0.5108, 0.5733], ["S", "4e", 0.4606, 0.2228, 0.3232]], "relaxed_in": "r²SCAN+rVV10", "starting_structure": "a calculated one from the Materials Project"}, "ground_state": {"method": "r²SCAN+rVV10", "program": "dft", "energy_above_hull_meV_per_atom": 0, "magnetic_order": "none"}, "notes_on_the_results": {"notes": ["Without the coupling, neither edge is a threefold level that lies clear of the other bands, so no split-off energy is given."]}, "run_times": {"this_property": ["r²SCAN single point, 2 runs (48 atoms): 15 s (8 k-points) and 29 s (24 k-points) on 16 vCPUs (AMD EPYC).", "r²SCAN single point with band energies, 2 runs (48 atoms, 8 k-points): 40 s (bands at 28 k-points) and 54 s (bands at 38 k-points) on 16 vCPUs (AMD EPYC).", "r²SCAN+SOC single point with band energies (48 atoms, 8 k-points, with a search for the band edges over many further k-points): 73 s on 16 vCPUs (AMD EPYC).", "Together these used 56 vCPU-minutes."]}}